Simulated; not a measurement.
{"material": "amorphous SiO₂/largely crystalline HfO₂ with an oxide layer of 50% V and 50% Y", "family": "dipole layers between amorphous silica and largely crystalline hafnia", "design": {"dopant": "V", "codopant": "Y", "share": 50}, "added_cations_1e14_per_cm2": {"V": 3.63, "Y": 3.63}, "method": "Learned potentials made this structure. NEP89 quenched the two films, and PET-MAD relaxed them, and then, with every mass set to 25 u, melted the middle of the stack at 5000 K, held it at 3200 K for 4.5 ps, cooled it to 1400 K in 9 ps and then to 100 K, and relaxed it. r²SCAN at 500 eV (PAW, Γ point, dipole correction) then relaxed it for up to 12 steps, towards 0.12 eV/Å. Atoms tagged 0 stayed where the potentials put them, and those tagged 2 moved as one body. The undoped stacks' and crystalline oxides' values were calculated beforehand in the DFT code, with the same PAW files. A threshold shift is the vacuum step of a blank, which is the same stack with a layer of HfO₂, less this stack's.", "check_against_measurements": "This method missed its check: for six elements, differences between mean shifts were 0.32 V off, where 0.25 was allowed and predicting no change gives 0.44. That supports a large change's direction, and not its size. The other quantities are unchecked. No measured shift was compared for V. Measured with Y alone, in other stacks: −0.14 V for 0.1 nm of its oxide, and −0.22 V for 0.7 nm (Zheng et al., IEEE Transactions on Electron Devices, 2022).", "limits": "There is no silicon channel, gate metal or fixed charge, and the layer was put at the interface by hand. The potentials have no explicit long-range electrostatics. PET-MAD's energies favour large dipoles more than r²SCAN's do, so it probably exaggerates differences between layers. The slab's free faces can set its gap. The melt's height is fixed by an assumed volume for each oxide, which the added thickness mostly repeats.", "note": "This is one small glass. Its step scatters from glass to glass by 0.6 to 1.2 V, depending on the layer, so only the mean of many is a prediction. A state's shares are as the DFT code divides it among the atoms, and another division would give other shares.", "zero_of_the_shifts": "The blank only adds HfO₂ to HfO₂, which should shift nothing, yet its vacuum step lies 0.26 ± 0.05 V from that of the stack with no layer, for an unknown cause. So the zero of these shifts is unsure by about that much, and those from the blank were mostly more negative than the measured ones. This layer's mean shift is negative from the blank and positive from the stack with no layer, so the calculation doesn't show which way it moves a threshold.", "threshold_shift_of_all_cells_V": {"mean": -0.261, "standard_error": 0.068, "cells": 127, "mean_from_the_stack_with_no_layer": 0.007}, "r2SCAN": {"vacuum_step_hafnia_less_silica_eV": -0.678, "slab_gap_eV": 1.698, "highest_filled_state_shares": {"Si": 0.0, "O": 0.94, "Hf": 0.05, "V": 0.0, "Y": 0.0}, "lowest_empty_state_shares": {"Si": 0.0, "O": 0.24, "Hf": 0.01, "V": 0.74, "Y": 0.01}, "threshold_shift_V": -0.85, "largest_force_left_eV_per_angstrom": 0.081, "dopants": {"V": {"effective_coordination_number": 3.7, "oxygen_bond_angstrom": 1.725, "share_of_its_oxygens_on_Si": 0.31, "share_of_its_oxygens_on_Hf": 0.44}, "Y": {"effective_coordination_number": 5.26, "oxygen_bond_angstrom": 2.249, "share_of_its_oxygens_on_Si": 0.48, "share_of_its_oxygens_on_Hf": 0.38}}, "Si_O_Si_bridges": 42, "oxygens_on_one_Si": 12, "O_O_bonds": 0}, "structure_from_the_learned_potentials": {"cell_angstrom": [10.5, 10.5, 30.0], "elements": "Si O O O O O O O O O Si O Si O O Si Si Si O O O O Si O O O O O Si O O Si O O O Si Si O O O O O O O O Si O Si O O Si Si Si O Si Si Si Si O O Si O O Si O O O Si O O Si O O O Hf Hf Hf O O Hf Hf O O O O Hf O O O Hf O O Hf O O O Hf O O Hf Hf Hf O Hf O O O O Hf O Hf O O O Hf Hf O O O O Hf O Hf O Hf O O O O Hf O O O O O O O Hf O O O O Hf Hf O O V O Y O O O O V O O Y O O Y V O O Y O O V O", "tags": "101111111000101100001001001001001111110001001000101111111000110011000111211211111111222211121212121221211221222221112122212122121222112111211222111111111111111111111111", "positions_angstrom": [[8.365, 3.202, 14.082], [1.604, 3.578, 8.885], [8.831, 1.656, 10.037], [0.403, 2.682, 11.086], [5.648, 5.057, 10.979], [8.359, 9.699, 10.081], [5.092, 2.916, 16.729], [3.395, 1.641, 13.37], [5.919, 9.091, 10.599], [5.848, 6.997, 9.248], [1.526, 3.075, 7.352], [8.261, 9.441, 5.621], [9.52, 1.974, 11.462], [1.726, 1.472, 7.287], [7.695, 8.517, 12.446], [8.981, 8.354, 13.427], [8.939, 3.014, 6.267], [4.393, 4.19, 7.294], [9.164, 0.213, 7.744], [5.529, 4.785, 6.236], [4.178, 0.345, 11.253], [5.599, 0.946, 6.45], [9.341, 0.075, 6.126], [10.288, 8.645, 12.519], [7.541, 5.536, 7.805], [2.897, 3.779, 6.688], [1.51, 3.601, 13.774], [0.413, 10.182, 5.864], [8.28, 0.438, 9.064], [1.874, 6.739, 12.657], [4.138, 5.215, 8.527], [7.196, 8.347, 6.253], [1.029, 5.167, 10.833], [3.22, 7.865, 15.451], [0.794, 10.075, 10.455], [0.5, 10.013, 12.041], [1.651, 8.975, 9.631], [3.982, 5.3, 16.457], [1.435, 9.415, 8.104], [3.192, 10.084, 6.216], [8.231, 4.339, 5.564], [9.907, 0.67, 12.347], [5.116, 2.912, 7.99], [6.744, 0.899, 8.779], [8.06, 7.194, 10.196], [7.1, 5.345, 6.246], [7.702, 2.66, 7.291], [7.386, 6.855, 8.749], [3.192, 8.879, 10.111], [7.171, 6.848, 5.565], [1.504, 3.68, 10.503], [4.808, 5.866, 9.869], [3.474, 0.156, 12.73], [8.632, 2.891, 12.5], [4.538, 9.76, 10.061], [7.459, 8.608, 10.84], [4.526, 8.376, 14.664], [1.708, 10.411, 6.848], [7.702, 8.119, 7.783], [9.097, 1.572, 5.475], [2.9, 3.141, 13.077], [9.127, 6.919, 14.17], [4.488, 10.1, 8.445], [6.295, 1.896, 7.588], [1.132, 7.516, 10.058], [1.94, 10.138, 12.738], [5.653, 8.899, 6.271], [4.717, 10.113, 6.836], [10.487, 3.394, 6.778], [2.841, 3.413, 11.461], [1.928, 6.512, 11.084], [3.49, 6.373, 10.66], [4.652, 6.016, 24.524], [1.228, 7.483, 18.569], [5.262, 2.651, 18.969], [6.091, 9.519, 22.998], [10.393, 2.522, 19.154], [4.079, 3.977, 13.969], [8.857, 9.703, 20.617], [10.26, 9.584, 19.185], [2.528, 7.727, 20.244], [1.042, 9.348, 20.794], [6.303, 2.646, 20.796], [8.868, 5.961, 20.686], [2.21, 6.018, 24.473], [0.84, 2.518, 22.992], [9.903, 9.518, 24.524], [4.976, 0.769, 22.706], [6.354, 6.041, 20.853], [7.554, 0.766, 20.302], [3.647, 6.06, 20.745], [10.225, 7.768, 22.71], [5.036, 5.962, 19.27], [4.977, 7.767, 22.711], [6.772, 6.518, 16.43], [10.226, 4.269, 22.708], [10.257, 6.028, 19.207], [2.21, 2.518, 24.466], [6.332, 7.67, 18.802], [8.757, 4.267, 24.101], [6.094, 2.518, 23.003], [7.76, 4.299, 20.385], [9.903, 6.018, 24.524], [7.663, 7.916, 20.458], [6.429, 9.54, 20.898], [4.976, 4.267, 22.71], [2.252, 0.766, 22.511], [6.476, 4.402, 18.722], [0.842, 6.019, 22.998], [2.21, 9.522, 24.471], [3.504, 4.266, 24.099], [7.461, 2.521, 24.48], [7.504, 4.264, 22.517], [8.019, 1.985, 15.064], [2.459, 4.24, 20.387], [2.394, 6.772, 16.828], [7.504, 0.773, 22.517], [1.141, 2.562, 20.867], [7.503, 7.768, 22.516], [4.651, 9.517, 24.522], [3.504, 0.766, 24.096], [8.857, 2.53, 20.483], [6.091, 6.017, 23.0], [9.085, 0.77, 18.611], [3.505, 7.766, 24.1], [7.461, 9.521, 24.471], [0.426, 1.41, 14.974], [2.254, 4.27, 22.512], [0.795, 7.648, 15.468], [8.756, 7.767, 24.1], [9.905, 2.516, 24.521], [10.225, 0.767, 22.706], [9.222, 7.816, 19.134], [1.1, 6.029, 20.811], [4.652, 2.515, 24.525], [3.639, 2.154, 20.074], [1.108, 0.776, 18.976], [2.478, 0.582, 20.442], [7.461, 6.019, 24.473], [7.246, 4.362, 14.312], [9.05, 4.374, 18.642], [2.254, 7.768, 22.516], [0.841, 9.518, 22.996], [8.757, 0.767, 24.101], [9.468, 6.535, 16.923], [9.682, 3.962, 14.826], [9.791, 8.034, 16.048], [10.338, 9.343, 17.06], [9.018, 0.583, 16.307], [3.516, 9.459, 20.166], [5.442, 8.877, 15.974], [1.064, 4.28, 18.954], [1.373, 5.26, 16.033], [6.528, 8.056, 17.056], [9.037, 9.309, 14.767], [4.298, 9.684, 13.716], [5.693, 5.345, 13.086], [3.678, 7.174, 18.424], [10.304, 2.655, 17.014], [8.119, 4.815, 16.612], [3.924, 3.743, 15.876], [2.479, 2.822, 16.149], [6.357, 1.044, 18.721], [0.607, 5.778, 14.056], [5.236, 7.21, 13.843], [7.886, 8.989, 16.987], [0.732, 2.886, 15.555], [3.912, 4.31, 18.959]]}, "structure_after_r2SCAN": {"cell_angstrom": [10.5, 10.5, 30.0], "elements": "Si O O O O O O O O O Si O Si O O Si Si Si O O O O Si O O O O O Si O O Si O O O Si Si O O O O O O O O Si O Si O O Si Si Si O Si Si Si Si O O Si O O Si O O O Si O O Si O O O Hf Hf Hf O O Hf Hf O O O O Hf O O O Hf O O Hf O O O Hf O O Hf Hf Hf O Hf O O O O Hf O Hf O O O Hf Hf O O O O Hf O Hf O Hf O O O O Hf O O O O O O O Hf O O O O Hf Hf O O V O Y O O O O V O O Y O O Y V O O Y O O V O", "tags": "101111111000101100001001001001001111110001001000101111111000110011000111211211111111222211121212121221211221222221112122212122121222112111211222111111111111111111111111", "positions_angstrom": [[8.418, 3.271, 13.913], [1.604, 3.578, 8.885], [8.874, 1.683, 9.951], [0.464, 2.672, 11.065], [5.724, 5.0, 10.886], [8.367, 9.706, 10.069], [5.186, 2.985, 16.4], [3.451, 1.715, 13.276], [5.907, 9.117, 10.587], [5.848, 6.997, 9.248], [1.526, 3.075, 7.352], [8.261, 9.441, 5.621], [9.546, 2.005, 11.375], [1.726, 1.472, 7.287], [7.688, 8.579, 12.403], [9.031, 8.407, 13.276], [8.939, 3.014, 6.267], [4.393, 4.19, 7.294], [9.164, 0.213, 7.744], [5.529, 4.785, 6.236], [4.131, 0.439, 11.119], [5.599, 0.946, 6.45], [9.341, 0.075, 6.126], [10.307, 8.658, 12.322], [7.541, 5.536, 7.805], [2.897, 3.779, 6.688], [1.581, 3.679, 13.561], [0.413, 10.182, 5.864], [8.28, 0.438, 9.064], [1.929, 6.902, 12.581], [4.138, 5.215, 8.527], [7.196, 8.347, 6.253], [1.082, 5.175, 10.896], [3.322, 7.927, 15.178], [0.848, 10.1, 10.393], [0.514, 10.062, 11.966], [1.682, 8.964, 9.61], [4.142, 5.407, 16.197], [1.435, 9.415, 8.104], [3.192, 10.084, 6.216], [8.231, 4.339, 5.564], [9.886, 0.688, 12.257], [5.116, 2.912, 7.99], [6.744, 0.899, 8.779], [8.054, 7.203, 10.197], [7.1, 5.345, 6.246], [7.702, 2.66, 7.291], [7.386, 6.855, 8.749], [3.214, 8.849, 10.118], [7.171, 6.848, 5.565], [1.537, 3.694, 10.486], [4.842, 5.839, 9.848], [3.468, 0.246, 12.611], [8.634, 2.963, 12.328], [4.531, 9.775, 10.042], [7.441, 8.63, 10.809], [4.62, 8.469, 14.419], [1.708, 10.411, 6.848], [7.702, 8.119, 7.783], [9.097, 1.572, 5.475], [2.982, 3.202, 12.919], [9.172, 6.986, 14.031], [4.488, 10.1, 8.445], [6.295, 1.896, 7.588], [1.184, 7.478, 9.957], [1.933, 10.236, 12.692], [5.653, 8.899, 6.271], [4.717, 10.113, 6.836], [10.487, 3.394, 6.778], [2.943, 3.416, 11.304], [1.986, 6.544, 11.042], [3.55, 6.337, 10.674], [4.769, 6.11, 24.151], [1.353, 7.546, 18.239], [5.385, 2.72, 18.612], [6.208, 9.613, 22.624], [10.497, 2.61, 18.841], [4.143, 4.068, 13.773], [8.975, 9.788, 20.304], [10.377, 9.679, 18.88], [2.661, 7.824, 19.896], [1.177, 9.438, 20.444], [6.408, 2.753, 20.415], [8.989, 6.049, 20.348], [2.327, 6.112, 24.1], [0.957, 2.612, 22.619], [10.02, 9.612, 24.15], [5.093, 0.863, 22.333], [6.47, 6.102, 20.479], [7.672, 0.85, 19.94], [3.774, 6.15, 20.379], [10.342, 7.862, 22.336], [5.146, 6.045, 18.902], [5.094, 7.861, 22.337], [6.843, 6.659, 16.086], [10.343, 4.363, 22.335], [10.371, 6.112, 18.878], [2.327, 2.612, 24.092], [6.446, 7.743, 18.476], [8.873, 4.36, 23.728], [6.21, 2.612, 22.629], [7.873, 4.393, 20.033], [10.02, 6.111, 24.15], [7.781, 8.014, 20.105], [6.54, 9.637, 20.513], [5.093, 4.36, 22.336], [2.369, 0.859, 22.137], [6.612, 4.501, 18.305], [0.958, 6.113, 22.624], [2.327, 9.615, 24.097], [3.621, 4.359, 23.725], [7.578, 2.614, 24.106], [7.621, 4.357, 22.144], [8.063, 2.049, 14.867], [2.572, 4.334, 20.023], [2.502, 6.834, 16.538], [7.621, 0.867, 22.144], [1.271, 2.654, 20.503], [7.62, 7.861, 22.143], [4.768, 9.611, 24.148], [3.621, 0.86, 23.722], [8.969, 2.622, 20.166], [6.207, 6.11, 22.626], [9.194, 0.849, 18.323], [3.622, 7.86, 23.726], [7.578, 9.615, 24.097], [0.526, 1.483, 14.702], [2.371, 4.363, 22.138], [0.891, 7.692, 15.229], [8.872, 7.861, 23.727], [10.021, 2.61, 24.148], [10.342, 0.861, 22.332], [9.348, 7.913, 18.819], [1.225, 6.116, 20.458], [4.768, 2.609, 24.151], [3.764, 2.214, 19.687], [1.215, 0.866, 18.623], [2.596, 0.667, 20.07], [7.578, 6.113, 24.099], [7.318, 4.441, 14.168], [9.181, 4.442, 18.34], [2.37, 7.861, 22.142], [0.958, 9.612, 22.623], [8.874, 0.861, 23.727], [9.561, 6.588, 16.674], [9.76, 4.012, 14.596], [9.904, 8.095, 15.823], [10.476, 9.43, 16.784], [9.13, 0.665, 16.055], [3.633, 9.552, 19.777], [5.526, 9.025, 15.705], [1.193, 4.371, 18.598], [1.516, 5.283, 15.765], [6.618, 8.181, 16.753], [9.183, 9.399, 14.559], [4.368, 9.775, 13.499], [5.791, 5.42, 12.958], [3.815, 7.289, 18.079], [10.369, 2.702, 16.731], [8.114, 4.908, 16.394], [3.974, 3.837, 15.658], [2.552, 2.872, 15.934], [6.501, 1.143, 18.331], [0.643, 5.813, 13.855], [5.346, 7.333, 13.576], [8.0, 9.082, 16.709], [0.826, 2.954, 15.302], [4.034, 4.384, 18.609]]}, "run_times": ["melt and quench of 2 cells with the learned potential PET-MAD, 64 runs (168 atoms): 2,280 to 5,525 s each on 4 vCPUs (AMD EPYC, Intel Xeon).", "r²SCAN relaxation, 128 runs (168 atoms): 89 to 735 s each on 16 vCPUs (AMD EPYC, Intel Xeon).", "HSE06 single point, 4 runs (168 atoms): 454 to 712 s each on 16 vCPUs (AMD EPYC)."]}